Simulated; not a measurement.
{"what": "The passage of one Pb atom through monolayer h-BN with a four-atom hole (one N and its three neighbours) whose 6 rim atoms are replaced by O.", "series": ["Metals through monolayer h-BN with a four-atom hole (one N and its three neighbours) whose 6 rim atoms are replaced by O (the metal changes)", "Pb through openings in monolayer h-BN (the opening changes)"], "method": "Plane-wave PAW DFT in our DFT code, with a smooth cutoff about 540 eV, Gaussian smearing of 0.01 eV, a dipole correction and a search for lower electronic states at each minimum and top. Structures, and every value that names no other method, are from r²SCAN+rVV10 on Γ alone, at its own lattice constant. The values of HSE06+rVV10, rev-vdW-DF2, RPBE are single points at those structures, and not their own minima or saddles. HSE06's rVV10 has our DFT code's own fitted damping. RPBE has no dispersion. VASP 6.6.1 repeated r²SCAN+rVV10's single points with its own PAW datasets, at 600 eV. The periodic cell is neutral, with one guest, and the sheet free-standing, with no substrate, metal film or field. Energies are static, with no zero-point or thermal terms, and with collinear spin and no spin–orbit coupling.", "search": "The learned potential PET-MAD-S 1.6 proposed the structures: it dropped the atom on up to ten spots of each face (or of one, where they're alike) and put it at 16 random places in the sheet, all within 3.1 Å of the defect's middle, and relaxed 1 way through, of which 1 had its minima relaxed in DFT. The minima and tops given here were then relaxed in r²SCAN+rVV10, with every atom free and the cell fixed, the tops by a climbing elastic band. The atom was also dropped into the widest channel in r²SCAN+rVV10 itself. The path is the lowest over all those hops, which may be joined through copies by symmetry. Hops that looked far lower than the highest weren't climbed. No path was tried on which the atom stays behind in place of one of the sheet's, so a lower route may exist.", "lab_check": "The barriers are unchecked, as we found no measured one for a metal's passage through a known opening. Against related measurements, mostly on supported sheets or bulk crystals, r²SCAN+rVV10 missed two of our marks. Taking a top under the free atom's energy plus 0.3 eV as passable, it gave 4 of 5 reported outcomes (3 of them inferred with DFT's help), but not the only one that was blocked, Au at bilayer silica. For K on graphene it gave a binding 46% (0.46 eV) stronger, and a height just over 7% lower, than those on graphite, against marks of 25% and 7%. It met our marks on 6 bond lengths in graphene's holes (1.2% off on average; 4 are EXAFS fits of N-doped carbon powders) and on adatoms' sites and magnetism (5 of 6 right, but not Co's site).", "known_errors": "The search can miss a lower path or minimum. A second one, with other random starts and twice the effort, moved 5 of 58 random cases' barriers by over 0.1 eV: one down by 0.4 eV (53%), and four up by 8 to 14%. Another learned potential led DFT to a barrier over 0.1 eV lower in 2 of 27 (by 4 to 5%), and to such a deeper minimum in 1 of 28 (by 7% of its binding). Cells about twice as large moved 10 barriers by 0.05 eV on average (1.5% of their mean, but 45% of the smallest), and their binding energies by up to 7%, though the cases that depend most on the k-mesh weren't among them. In 4 cases VASP, on the same structures, differed by up to 0.02 eV in the barrier (at most 8%) and up to 0.13 eV in the binding energy (29% of that one).", "definitions": "A minimum counts if the guest has pulled none of the sheet's atoms from its place and lies within 3.9 Å of the defect's axis, or else only where no other was found. A landing is the lowest such one that an atom dropped from that side relaxed into, which can lie within the sheet, or at which the proposed paths stopped at over 0.5 Å from the middle on that side, if the way from there has the same top. A barrier is the path's top over that landing, so it leaves out the energy to get away again afterwards. The binding energy is the free atom's and the empty sheet's, less that of the deepest minimum that counts, which needn't lie on the path. A height is over the sheet's middle plane, as that lies about the atom. The solid metal is fcc Pb.", "empty_sheet": {"cell": "B33O6N29", "unstrained_lattice_constant_A": 2.499, "faces_are_alike": true, "widest_straight_channel_radius_to_the_nuclei_A": 2.56, "buckling_A": 0.01, "cell_moment_muB": {"r²SCAN+rVV10": 0.0, "HSE06+rVV10": 0.0, "rev-vdW-DF2": 0.0, "RPBE": 0.0, "r²SCAN+rVV10 in VASP": 0.0}, "highest_filled_and_lowest_empty_level_from_the_upper_vacuum_eV": {"r²SCAN+rVV10": [-6.24, -0.85], "HSE06+rVV10": [-6.8, -1.04]}, "about": "This is the lowest form that was found from starts near the plain cut. One whose atoms have hopped to other sites could be lower.", "largest_move_as_the_opening_relaxed_A": 0.1}, "free_atom_moment_muB": {"r²SCAN+rVV10": 2.0, "HSE06+rVV10": 2.0, "rev-vdW-DF2": 2.0, "RPBE": 2.0, "r²SCAN+rVV10 in VASP": 2.0}, "outcome": "In r²SCAN+rVV10 the cell's moment is 2 μB at the upper landing and 0 at the top, so the barrier assumes that the spin changes freely on the way.", "energies": {"barrier_from_above_eV": {"r²SCAN+rVV10": 1.18, "HSE06+rVV10": 1.17, "rev-vdW-DF2": 1.07, "RPBE": 1.6, "r²SCAN+rVV10 in VASP": 1.2}, "binding_energy_eV": {"r²SCAN+rVV10": 0.58, "HSE06+rVV10": 0.53, "rev-vdW-DF2": 0.52, "RPBE": 0.06, "r²SCAN+rVV10 in VASP": 0.59}, "top_over_the_free_atom_eV": {"r²SCAN+rVV10": 0.6, "HSE06+rVV10": 0.64, "rev-vdW-DF2": 0.55, "RPBE": 1.54, "r²SCAN+rVV10 in VASP": 0.61}, "deepest_minimum_over_the_solid_metal_eV": {"r²SCAN+rVV10": 2.52}, "top_over_the_solid_metal_eV": {"r²SCAN+rVV10": 3.7}, "deepest_minimum_over_an_adatom_on_the_perfect_sheet_eV": {"r²SCAN+rVV10": -0.05, "HSE06+rVV10": -0.02, "rev-vdW-DF2": -0.03, "RPBE": -0.04}, "top_over_an_adatom_on_the_perfect_sheet_eV": {"r²SCAN+rVV10": 1.13, "HSE06+rVV10": 1.15, "rev-vdW-DF2": 1.04, "RPBE": 1.55}}, "agreement": {"barrier_from_above": "The 4 functionals span 0.53 eV (45% of r²SCAN+rVV10's value), and agree on the sign.", "binding_energy": "The 4 functionals span 0.52 eV (90% of r²SCAN+rVV10's value), and agree on the sign.", "top_over_the_free_atom": "The 4 functionals span 0.99 eV (165% of r²SCAN+rVV10's value), and agree on the sign."}, "rates": {"about": "log₁₀ of the passages a second of an atom at the upper landing, by Arrhenius's law with an assumed, and not calculated, attempt frequency of 10¹³ per second. It leaves out getting away on the far side, and the atom's leaving by easier ways.", "at_100_C": {"r²SCAN+rVV10": -2.9, "HSE06+rVV10": -2.8, "rev-vdW-DF2": -1.5, "RPBE": -8.6, "spread_in_decades": 7.2}, "at_400_C": {"r²SCAN+rVV10": 4.2, "HSE06+rVV10": 4.2, "rev-vdW-DF2": 5.0, "RPBE": 1.0, "spread_in_decades": 4.0}}, "landing_from_above": {"height_A": 2.45, "nearest_neighbours_A": {"O": [2.94, 2.96]}, "guest_hirshfeld_moment_muB": 1.72, "guest_bader_charge_e": 0.06, "largest_move_of_a_sheet_atom_A": 0.03, "cell_moment_muB": {"r²SCAN+rVV10": 2.0, "HSE06+rVV10": 2.0, "rev-vdW-DF2": 2.0, "RPBE": 2.0, "r²SCAN+rVV10 in VASP": 2.0}, "highest_filled_and_lowest_empty_level_from_the_upper_vacuum_eV": {"r²SCAN+rVV10": [-3.52, -2.36], "HSE06+rVV10": [-3.72, -2.14]}}, "top_of_the_path": {"height_A": 0.83, "nearest_neighbours_A": {"O": [2.68, 2.68, 2.73, 2.74, 2.8, 2.8], "B": [3.02]}, "guest_hirshfeld_moment_muB": 0.07, "guest_bader_charge_e": 0.14, "largest_move_of_a_sheet_atom_A": 0.38, "cell_moment_muB": {"r²SCAN+rVV10": 0.0, "HSE06+rVV10": 0.0, "rev-vdW-DF2": 0.0, "RPBE": 0.0, "r²SCAN+rVV10 in VASP": 0.0}, "highest_filled_and_lowest_empty_level_from_the_upper_vacuum_eV": {"r²SCAN+rVV10": [-2.15, -1.55], "HSE06+rVV10": [-2.29, -1.71]}, "energy_of_bending_the_sheet_alone_eV": 0.18}, "path": {"about": "From above to below, in r²SCAN+rVV10. Energies count from the landing from above, and the images' include the smearing's entropy.", "steps": [{"minimum_eV": 0.0, "height_A": 2.45, "nearest_neighbours_A": {"O": [2.94, 2.96]}}, {"hop": "climbed", "top_eV": 1.18, "images_height_A": [2.45, 2.11, 0.83, 0.09, 0.12], "images_eV": [0.0, 0.15, 1.18, 0.99, 0.99], "images_cell_moment_muB": [2.0, 2.0, 0.0, 0.0, 0.0]}, {"minimum_eV": 0.99, "height_A": 0.12, "nearest_neighbours_A": {"O": [2.61, 2.61, 2.61, 2.61, 2.61, 2.61], "B": [2.99, 2.99, 2.99]}}, {"hop": "climbed", "top_eV": 0.99, "images_height_A": [0.12, 0.05, 0.04, -0.05, -0.12], "images_eV": [0.99, 0.99, 0.99, 0.99, 0.99], "images_cell_moment_muB": [0, 0, 0, 0, 0]}, {"minimum_eV": 0.99, "height_A": -0.12, "nearest_neighbours_A": {"O": [2.61, 2.61, 2.61, 2.61, 2.61, 2.61], "B": [2.99, 2.99, 2.99]}}, {"hop": "a copy of another by symmetry", "top_eV": 1.18, "images_height_A": [-0.12, -0.09, -0.83, -2.11, -2.45], "images_eV": [0.99, 0.99, 1.18, 0.15, 0.0], "images_cell_moment_muB": [0.0, 0.0, 0.0, 2.0, 2.0]}, {"minimum_eV": 0.0, "height_A": -2.45, "nearest_neighbours_A": {"O": [2.94, 2.96]}}], "crosses_this_far_from_the_axis_A": 0.0}, "structures": {"about": "Cartesian positions in Å, from r²SCAN+rVV10, of the guest and of 24 of the sheet's atoms about its way.", "cell": [[14.996, 0.0, 0.0], [-7.498, 12.987, 0.0], [0.0, 0.0, 14.0]], "empty": ["B -2.44 2.88 0.00", "O -1.20 2.26 0.00", "N -2.49 4.33 0.00", "B 1.28 -3.55 0.00", "O 1.35 -2.17 0.00", "O 2.56 -0.09 0.00", "B 0.00 2.93 0.00", "O 1.20 2.26 0.00", "N 0.00 4.36 0.00", "B 2.53 -1.46 0.00", "N 3.78 -2.18 0.00", "B 3.71 0.67 0.00", "N 4.99 -0.01 0.00", "B 2.44 2.88 0.00", "N 3.68 2.13 0.00", "N 2.49 4.33 0.00", "N -3.78 -2.18 0.00", "B -3.71 0.67 0.00", "O -2.56 -0.09 0.00", "N -3.68 2.13 0.00", "B -1.28 -3.55 0.00", "N 0.00 -4.25 0.00", "B -2.53 -1.46 0.00", "O -1.35 -2.17 0.00"], "landing_from_above": ["Pb 1.03 0.61 2.45", "B -2.44 2.88 -0.01", "O -1.20 2.26 -0.02", "N -2.49 4.33 -0.01", "B 1.28 -3.55 -0.01", "O 1.35 -2.17 -0.03", "O 2.55 -0.09 0.01", "B -0.01 2.93 0.00", "O 1.20 2.25 0.02", "N 0.00 4.36 -0.01", "B 2.53 -1.47 0.00", "N 3.78 -2.18 -0.01", "B 3.72 0.67 0.01", "N 4.99 -0.01 0.00", "B 2.44 2.88 0.01", "N 3.69 2.13 0.00", "N 2.49 4.33 0.00", "N -3.78 -2.18 0.01", "B -3.71 0.67 -0.01", "O -2.55 -0.09 -0.02", "N -3.68 2.13 -0.01", "B -1.28 -3.55 -0.01", "N 0.00 -4.25 -0.01", "B -2.53 -1.46 -0.01", "O -1.35 -2.17 -0.02"], "top_of_the_path": ["Pb 0.00 0.17 0.85", "B -2.45 2.90 -0.17", "O -1.21 2.30 -0.38", "N -2.49 4.34 -0.11", "B 1.29 -3.57 0.21", "O 1.39 -2.19 0.30", "O 2.59 -0.10 0.21", "B 0.00 2.97 -0.31", "O 1.21 2.30 -0.38", "N 0.00 4.38 -0.20", "B 2.57 -1.49 0.18", "N 3.79 -2.19 0.04", "B 3.73 0.68 0.05", "N 5.00 -0.01 -0.01", "B 2.45 2.90 -0.17", "N 3.68 2.13 -0.05", "N 2.49 4.34 -0.11", "N -3.79 -2.19 0.04", "B -3.73 0.68 0.05", "O -2.59 -0.10 0.21", "N -3.68 2.13 -0.05", "B -1.29 -3.57 0.21", "N 0.00 -4.26 0.21", "B -2.57 -1.49 0.18", "O -1.39 -2.19 0.30"]}, "run_times": ["relaxation with r²SCAN+rVV10 in our DFT code (2 atoms): 4 s on 8 vCPUs (AMD EPYC).", "starting structures, relaxed by the learned potential PET-MAD-S 1.6 (68 atoms): 58 s on 4 vCPUs (AMD EPYC).", "r²SCAN+rVV10 relaxations in our DFT code, with searches for lower electronic states, 7 runs (68 to 69 atoms): 30 to 272 s each on 16 vCPUs (AMD EPYC, Intel Xeon).", "a search for resting places and paths, by the learned potential PET-MAD-S 1.6 (69 atoms): 178 s on 8 vCPUs (AMD EPYC).", "r²SCAN+rVV10 climbing elastic band in our DFT code, with a search for lower electronic states at its top, 2 runs (69 atoms): 206 to 948 s each on 16 vCPUs (AMD EPYC).", "single points in our DFT code, with searches for lower electronic states, by r²SCAN+rVV10, rev-vdW-DF2, RPBE, 4 runs (1 to 69 atoms): 61 to 343 s each on 16 vCPUs (AMD EPYC, Intel Xeon).", "HSE06+rVV10 single point in our DFT code, started from r²SCAN+rVV10's, with searches for lower electronic states, 4 runs (1 to 69 atoms): 20 to 38 s each on one H100.", "single points in our DFT code, with searches for lower electronic states, by r²SCAN+rVV10 (68 atoms): 43 s on 16 vCPUs (Intel Xeon).", "r²SCAN+rVV10 relaxation of the solid metal in our DFT code (1 atoms): 9 s on 8 vCPUs (AMD EPYC)."]}